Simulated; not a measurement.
{"formula": "MnFeV4O12", "space_group": "C2", "property": "refractive index and optical absorption", "method": {"name": "r²SCAN+U by independent particles, moved to HSE06's gap, without excitons, local fields, phonons or spin–orbit coupling", "program": "dft", "known_error": "We have no test on magnets, and in our tests on 54 other crystals with direct gaps over 1.2 eV, it missed the refractive index measured below the gap by 3% on average."}, "notes": ["In a magnet one shift for all transitions is crude, and those within an ion's own shell, which colour many such crystals, are missing.", "The onsets share the error of HSE06's gap. In our tests on 44 magnetic insulators of 3d metals, HSE06 missed the measured gap, mostly an edge of absorption, by 0.7 eV on average, and was usually too wide.", "Coordinates of k are in the reciprocal axes of the conventional cell.", "The remaining notes are on the crystal's structure and ground state.", "In our tests on oxides, the gap in r²SCAN with a U missed measured ones by 0.5 eV on average, and was about as often too wide as too narrow.", "r²SCAN+U can choose the wrong magnetic order, or give one to a crystal that really has none."], "caution": "Some of these results are doubtful; see the notes after them.", "structure": {"cell": {"a": 10.046, "b": 9.096, "c": 5.819, "beta": 110.56}, "sites": [["Mn", "2a", 0, -0.0004, 0], ["Fe", "2b", 0, 0.8239, 0.5], ["V", "4c", 0.2008, 0.5004, 0.4911], ["V", "4c", 0.2025, 0.3221, 0.9941], ["O", "4c", 0.1189, 0.8346, 0.8891], ["O", "4c", 0.1198, 0.9904, 0.399], ["O", "4c", 0.1374, 0.4165, 0.1986], ["O", "4c", 0.1404, 0.4039, 0.6992], ["O", "4c", 0.1437, 0.6714, 0.4689], ["O", "4c", 0.1508, 0.1493, 0.9745]], "relaxed_in": "r²SCAN+U (U = 1.7 eV on Mn, 2.5 eV on Fe and 1 eV on V)", "starting_structure": "a calculated one from the Materials Project"}, "values": {"refractive_index_at_long_wavelengths": 2.23, "electronic_permittivity": 4.96, "refractive_index_at_589_nm": 2.46, "refractive_index_at_589_nm_by_polarisation": {"at 10° from c": 2.26, "nearly perpendicular to the bc plane": 2.48, "along b": 2.63}, "birefringence_at_long_wavelengths": 0.187, "birefringence_at_589_nm": 0.371, "abbe_number": null, "onset_of_direct_absorption_at_1_per_μm_eV": 1.96, "onset_above_band_gap_eV": 0.14, "onset_of_direct_absorption_at_10_per_μm_eV": 2.66, "direct_absorption_at_589_nm_per_μm": 4.7, "efficiency_of_an_ideal_solar_cell_0.5_μm_thick_by_direct_absorption_percent": 21.1}, "ground_state": {"method": "r²SCAN+U", "program": "dft", "energy_above_hull_meV_per_atom": 8, "magnetic_order": "ferromagnetic"}, "notes_on_the_results": {"notes": ["Every transition is moved up by 0.52 eV, which makes the least direct gap 1.96 eV, as in HSE06. The band gap in HSE06 is 1.82 eV, and without a phonon or the flip of a spin nothing is absorbed between the two.", "The transition across r²SCAN+U's least direct gap, at a point near k = (0.96, 0, −0.34), is weak: its Kane energy 2|p|²/m is 0.05 eV, as a mean over polarisations. The first transition at that point whose mean Kane energy is 1 eV or more lies 2.56 eV higher.", "The polarisations' onsets lie close together: their spread, from where one reaches 1 per μm to where all do, is 0.04 eV.", "Up to 9 eV, the mean ε₂, smoothed by 0.1 eV, has peaks of 0.92 at 2.1 eV, 2.6 at 2.8 eV, 5.5 at 5.0 eV and 4.8 at 8.1 eV.", "Light of 589 nm lies above the direct gap, so the index there is the real part of a complex one, which we haven't tested and which can change fast with the wavelength. The mean index rises by 0.1711 from 656 to 486 nm, for an Abbe number of 8.5, which doesn't count, since the crystal absorbs at or near those wavelengths.", "Sunlight (AM1.5G) offers 19.1 mA/cm² above the band gap of 1.82 eV, of which a film 500 nm thick on a mirror, with no reflection at its front, absorbs 15.1 by direct transitions. With only the radiative loss of a perfect absorber with that gap, a film's efficiency would be 21.1%."]}, "run_times": {"this_property": ["HSE06 single point with band energies (18 atoms, 36 k-points, bands at 7 k-points, spin-polarised): 98 s on 16 vCPUs (AMD EPYC).", "r²SCAN+U single point with independent-particle optics, 2 runs (18 atoms, 192 k-points, spin-polarised): 97 s (1 k-point for the optics, 54 empty bands) and 12 min (84 empty bands, k·p interpolation between the k-points) on 16 vCPUs (AMD EPYC).", "Together these used 4.1 vCPU-hours."]}}